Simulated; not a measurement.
{"formula": "AuSH", "space_group": "Aem2", "property": "electric field gradients and quadrupole couplings", "method": {"name": "r²SCAN+rVV10", "program": "dft", "known_error": "These runs use's own PAW data, which differ from the ground state's."}, "notes": ["The gradients are for atoms at rest. Vzz is the tensor's principal value of largest size. A coupling is the size of eQVzz/h, for the isotope's tabulated quadrupole moment Q (Stone, IAEA, INDC(NDS)-0833, 2021).", "Spin–orbit coupling is left out, which can move the gradients at and beside Au. In our tests it moved some heavy elements' by next to nothing, and Bi's in Bi₂Se₃ by over half.", "Our tests had no ²H.", "The remaining notes are on the crystal's structure and ground state.", "The gap in r²SCAN+rVV10 is typically 20 to 30% too narrow, by our tests.", "With spin–orbit coupling a gap in r²SCAN+rVV10 is usually too narrow, so it needn't be nearer the real one than the gap without."], "caution": "Some of these results are doubtful; see the notes after them.", "values": {"sites": {"Au": {"Vzz_1e21_V_per_m2": -49.1, "asymmetry": 0.21, "Vzz_axis": "towards a neighbouring S", "isotope": "197Au", "quadrupole_coupling_size_MHz": 650, "highest_NQR_line_MHz": 327}, "H": {"Vzz_1e21_V_per_m2": 1.77, "asymmetry": 0.03, "isotope": "2H", "quadrupole_coupling_size_MHz": 0.122, "highest_NQR_line_MHz": 0.092}, "S": {"Vzz_1e21_V_per_m2": 9.01, "asymmetry": 0.87, "isotope": "33S", "quadrupole_coupling_size_MHz": 15.1, "highest_NQR_line_MHz": 8.46}}}, "structure": {"cell": {"a": 4.968, "b": 6.996, "c": 6.16}, "sites": [["Au", "4a", 0, 0, 0], ["H", "4c", 0.4011, 0.25, 0.1936], ["S", "4c", 0.3026, 0.25, 0.9875]], "relaxed_in": "r²SCAN+rVV10", "starting_structure": "a calculated one from the Open Quantum Materials Database"}, "ground_state": {"method": "r²SCAN+rVV10", "program": "dft", "energy_above_hull_meV_per_atom": 0, "magnetic_order": "none"}, "notes_on_the_results": {"notes": ["By Löwdin's projections in the DFT code, Au's d orbitals hold 9.69 electrons, and dxy + dx²−y² − (dxz + dyz)/2 − dz² is +0.24, with z along the axis of Vzz. These counts move charge from anions to cations, so they compare only between sites with like neighbours, and to about 0.03 electron. A positive imbalance makes Vzz more positive, but uneven p orbitals, which aren't counted, often outweigh it.", "The gradient at Au is less sure than the known error says. Those of linear gold(I) were 11 to 38% too small, and those of square-planar gold(III) up to 1.9 mm/s off, most of all where the measured one is near zero.", "Where the asymmetry is near 1, Vzz's sign and axis say little."]}, "run_times": {"this_property": ["r²SCAN+rVV10 single point with electric field gradients (6 atoms, 360 k-points): 11 s on 4 vCPUs (Intel Xeon).", "r²SCAN+rVV10 single point (6 atoms, 360 k-points): 14 s on 4 vCPUs (AMD EPYC).", "Together these used 1.7 vCPU-minutes."]}}